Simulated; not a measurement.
{"formula": "Cu2Al2Se3S", "space_group": "C2", "property": "piezoelectric response", "method": {"name": "r²SCAN, from the Berry phases and stresses of strained cells, the Born charges and the vibrations at Γ, at 0 K", "program": "dft", "known_error": "In our tests of r²SCAN on three crystals like wurtzite, d₃₃ was 2 to 20% from the measured one, and a soft crystal's coefficients, or those whose electrons' and atoms' parts largely cancel, can be much further off."}, "notes": ["The coefficients are the independent ones of one domain, in Voigt's notation, with x along a and y in the plane of a and b. e is for a held strain, and d for a free crystal.", "The remaining notes are on the crystal's structure and ground state.", "r²SCAN puts Cu's and Ag's filled d levels too high, so such a compound's gap is typically 0.6 to 1.1 eV too narrow, and can close."], "caution": "Some of these results are doubtful; see the notes after them.", "values": {"largest_longitudinal_e_C_per_m2": 0.12, "largest_longitudinal_d_pC_per_N": 1.2, "largest_shear_d_pC_per_N": 1.9, "size_of_hydrostatic_d_pC_per_N": 0.6, "largest_longitudinal_g_mV_m_per_N": 15.7, "largest_thickness_coupling_k2_percent": 0.1, "largest_shear_thickness_coupling_k2_percent": 0.2, "largest_clamped_film_e31f_C_per_m2": 0.08, "largest_harvesting_figure_GPa": 0.1, "e_C_per_m2": {"e14": 0.0, "e16": -0.04, "e21": -0.03, "e22": 0.06, "e23": 0.1, "e25": 0.03, "e34": 0.08, "e36": 0.04}, "d_pC_per_N": {"d14": 0.1, "d16": -0.9, "d21": -0.9, "d22": 0.6, "d23": 0.9, "d25": 0.3, "d34": 1.8, "d36": 0.8}, "elastic_constants_GPa": {"C11": 120, "C12": 62.3, "C13": 47.1, "C22": 102, "C23": 60.9, "C33": 120, "C44": 43.9, "C55": 29.2, "C66": 46.3, "C15": -11.1, "C25": 1.5, "C35": 12.3, "C46": 0.2}}, "structure": {"cell": {"a": 12.183, "b": 5.519, "c": 5.516, "beta": 116.53}, "sites": [["Cu", "4c", 0.1179, 0, 0.8518], ["Al", "4c", 0.1226, 0.4793, 0.3786], ["Se", "2a", 0, 0.7332, 0], ["Se", "4c", 0.2502, 0.734, 0.7502], ["S", "2b", 0, 0.2471, 0.5]], "relaxed_in": "r²SCAN", "starting_structure": "a calculated one from the Open Quantum Materials Database"}, "ground_state": {"method": "r²SCAN", "program": "dft", "energy_above_hull_meV_per_atom": 4, "magnetic_order": "none"}, "notes_on_the_results": {"notes": ["The longitudinal e is largest in size along (x, y, z) = (0.14, 0.65, 0.74), at +0.12 C/m². Of that, −0.58 comes from the electrons with the atoms held, and +0.70 from the atoms' shifts.", "A plate's most nearly longitudinal thickness vibration has a coupling k² of up to 0.1%, with the plate's normal along (x, y, z) = (0.10, 0.68, 0.72). Along it, the static permittivity with the cell held is 8.7, and the stiffness against stretching is 132 GPa. A shear thickness vibration's k² is up to 0.2%, with the normal along (x, y, z) = (0.16, 0.00, 0.99).", "In a film that its substrate holds in the plane, the transverse coefficient e₃₁,f, which is the charge on its faces for a stretch in the plane, is up to 0.08 C/m² in size, with the film's normal along (x, y, z) = (−0.54, 0.06, 0.84). The harvesting figure e₃₁,f²/ε is up to 0.1 GPa, with the normal along (x, y, z) = (−0.55, 0.05, 0.83), where the film's relative permittivity is 8.6.", "In size, the largest longitudinal d is 1.2 pC/N, along (x, y, z) = (0.10, 0.65, 0.75). The largest voltage coefficient g of a plate with electrodes on its faces, which is d over the free crystal's permittivity, both along its normal, is 15.7 mV m/N, along (x, y, z) = (0.10, 0.66, 0.75). The largest shear coefficient of any cut is 1.9 pC/N in size, with the field along (x, y, z) = (0.17, 0.00, 0.99), and the shear in a plane that contains the field. The hydrostatic coefficient, which is the polarisation that an equal pressure on all sides gives, is 0.6 pC/N in size. For a field along the polar axis, in whichever sense gives the larger result, the least of the three principal strain coefficients is −0.9 pC/N.", "The electrons' and the atoms' parts largely cancel, so e and the figures that follow from it are rough."]}, "run_times": {"this_property": ["r²SCAN DFPT Γ-point phonons, permittivity and Born charges with their ground state (8 atoms, 96 k-points, 192-point k-mesh for the field's response in a reduced basis): 6.2 min on 16 vCPUs (AMD EPYC).", "r²SCAN single point with Berry-phase polarisation, 9 runs (8 atoms, 6×6×6 k-mesh): 31 to 83 s each on 4 vCPUs, summing to 7.3 min.", "Together these used 2.1 vCPU-hours."]}}